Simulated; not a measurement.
{"step": "SiH(CH3)3* → Si(CH3)3* + H*", "covered_by": "CH3*, 8 in the cell, or 7.1 a nm²", "face": "Mo(110)", "about": "Part of a network of reactions for the thermal atomic layer deposition of Mo on itself. The slab was cut from the crystal at rev-vdW-DF2's lattice (a = 3.149 Å), and is 6.7 Å thick, with its lowest 50% of atoms held. In rev-vdW-DF2's tests of this slab with Cl, CO and an adatom, a finer k-mesh than the energies' moved an energy of adsorption by up to 0.03 eV (1.5%), a wider cell (where the site was the same) by 0.02 eV (0.8%), and more held layers by 0.02 eV (0.9%), where the percentages are of those energies' mean size. ", "method": "Plane-wave PAW DFT in our DFT code. rev-vdW-DF2 made the structures and vibrations, from starts that learned potentials proposed, and r²SCAN+rVV10, optB88-vdW and RPBE are single points on those structures. optB88-vdW is close kin to rev-vdW-DF2, so their agreement shows little. RPBE has no dispersion, so it binds large fragments too weakly, to the slab and to each other. A star marks what is adsorbed. Energies are electronic, with no zero-point energy unless they say so. PET-MAD ran with D3 dispersion. The slab is Mo64, with its lowest 32 atoms held, in a cell of 1.12 nm² by 25 Å, with a dipole correction. Its k-mesh is 2×2 shifted for structures and 3×3 for energies, which are extrapolated from a Gaussian smearing of 0.2 eV. Each energy had a search for lower electronic states. rev-vdW-DF2's also tested for a magnet, and the other methods have spin only where it found one. In a bond or a structure the slab's atoms are marked (s) and the layer's (l), and z is from the slab's highest atom under the layer alone. Atoms count as bonded within 1.22 times the sum of their covalent radii plus 0.1 Å, and hollows of different stacking aren't told apart. Wavenumbers are with the slab held still, so by the reduced mass the stretch of a bond to one of its atoms is too low, by up to about half where that atom is much the lighter. The layer is held still too, so the stretch of a heavy atom's bond to one of its light atoms can be several times too low. The layer's copies are spectators, and whatever the equation names is added to them. Every structure has that same count, which stay whole on the slab but are arranged anew, and its energy is taken against the layer alone, as its own search arranged it, which needn't be the lowest way. What is added can squeeze the spectators into the rest of a small cell, which can cost more than on a wide face at this coverage. Only a metal atom that is added, bare or in a complex, may bond to spectators, and not if one of its ligands is their like. Any other bond to one counts as another species, and so as another step. Whether such a layer would form, or last at a process's temperature, isn't tested here. Each reactant and product is at its lowest found, in a cell of its own with the whole layer. But SiH(CH3)3* was sought by landing the free molecule, so a lower form may lie behind a barrier. A path may pass through such a form, and the values still count from the given one.", "the_layer_alone_in_rev-vdW-DF2": {"copies_by_their_bonds": {"C to 2 Mo; H to 1 Mo": 3, "C to 3 Mo": 3, "C to 2 Mo": 2}}, "search": "The learned potential PET-MAD began 18 scans and 40 guesses with the bonds half made, tried tops in 96 further arrangements of the spectators, and refined the lowest. DFT tried 2 of its lowest paths, and a lower one may exist. Moves between sites, of the spectators too, are taken to be faster than the step.", "known_errors": ["Against 15 barriers of small molecules on Ru, Rh, Ir and NiAl, derived from measurements (three are those of functionals that match molecular beams, one of them RPBE), the mean absolute error was 0.41 eV (46% of the mean size) in rev-vdW-DF2, 0.50 (55%) in r²SCAN+rVV10, 0.35 (39%) in optB88-vdW and 0.16 (18%) in RPBE. On average rev-vdW-DF2 put the 7 from the gas 0.56 eV (77%) too low, the 5 splittings on the surface 0.29 eV (31%) too low and the 3 recombinations 0.28 eV (22%) too high. In rev-vdW-DF2, 29 differences between them of over 0.2 eV (0.87 on average) were 58% off, and 86% had the right sign. So rev-vdW-DF2 missed our pass mark (0.2 eV and 25%, with differences under 50% off and 85% right in sign). RPBE met it. Trends between faces are barely tested. No measured case had a halogen, a precursor or a large ligand, or was on Mo or a silicide.", "That check is of clean faces. Among spectators only two values were checked, water's binding among O on Ru and CO's barrier to burning among O on Rh (with 0.44 of a layer, against the measured 0.5), and the mean absolute error was 0.18 eV (20% of the mean size) in rev-vdW-DF2, 0.33 (37%) in r²SCAN+rVV10, 0.18 (21%) in optB88-vdW and 0.27 (30%) in RPBE. These are too few for a pass.", "A lower arrangement may exist. A fragment that is no step's reactant has seldom had such a start.", "Of 161 random states and tops on covered faces, a search twice as long from another seed found one lower by over 0.1 eV for 29 (18%), by 1.12 eV at most, and only a higher one for 25. It found one for 1 of the 2 that had none.", "In 14 random cases with no spin in the narrower cells, VASP's r²SCAN+rVV10 gave the saddles' heights over their two ends within 0.008 eV of this program's on average (1.0% of their mean size), and 0.04 eV at worst."], "outcome": "The top is a saddle that was converged on DFT's forces, with a negative curvature along its mode. DFT relaxations from its two sides gave the structures before and after it. Those could stop at 0.05 eV/Å, so either may be a shelf and no true minimum.", "top_above_the_reactants_eV": {"covered": {"rev-vdW-DF2": 0.49, "r²SCAN+rVV10": 0.39, "optB88-vdW": 0.61, "RPBE": 1.4, "range": "1.01 eV, 140% of their mean size (0.22 eV without RPBE)"}}, "top_above_the_free_molecule_eV": {"covered": {"rev-vdW-DF2": 0.15, "r²SCAN+rVV10": 0.0, "optB88-vdW": 0.17, "RPBE": 1.72, "range": "1.72 eV, 337% of their mean size (0.17 eV without RPBE)", "signs": "too near zero to tell"}}, "rates": {"about": "By transition-state theory, at kT/h over the highest in free energy of the top and the two sides, with no tunnelling, diffusion or count of equivalent paths. Where two fragments meet, a constant is per site, and is to be multiplied by both coverages. The adsorbate's atoms vibrate harmonically on a rigid slab, with imaginary modes and those under 50 cm⁻¹ raised to that, which understates the entropy of what is loosely bound. They leave out the layer's own vibrations and the entropy of its arrangements. The products apart have no energy here, so no rise to them is counted.", "°C": [200, 300, 400], "forward": {"rev-vdW-DF2_zero_point_change_to_the_top_eV": -0.04, "rev-vdW-DF2_prefactor_over_the_top_at_300_°C_per_s": "7.5e+10", "log10_rate_constant_per_s": {"rev-vdW-DF2": [6.0, 6.9, 7.5], "r²SCAN+rVV10": [7.1, 7.8, 8.2], "optB88-vdW": [4.7, 5.8, 6.5], "RPBE": [-3.6, -1.1, 0.7], "range": [10.7, 8.9, 7.5], "range_without_RPBE": [2.4, 2.0, 1.7]}}, "from_the_gas": {"about": "Of an ideal gas that is trapped at every collision, and then either leaves or takes this step, on 15 sites a nm². It assumes a free way to where the path begins, which may be a ready hole in the layer, so the real chance may be orders of magnitude lower.", "collisions_per_site_and_s_at_10_Pa": [9400.0, 8500.0, 7900.0], "log10_chance_per_collision_if_the_way_in_is_free": {"rev-vdW-DF2": [-6.6, -6.2, -5.9], "r²SCAN+rVV10": [-5.0, -4.9, -4.8], "optB88-vdW": [-6.8, -6.3, -6.0], "RPBE": [-23.3, -20.0, -17.6], "range": [18.3, 15.1, 12.8], "range_without_RPBE": [1.8, 1.4, 1.2]}}}, "in_rev-vdW-DF2": {"apart": {"SiH(CH3)3*": "it lies clear of the slab", "H*": "H to 3 Mo"}, "along_the_path": {"before": {"eV_against_the_top_on_the_structures_mesh": -0.25, "parting_Si5–H6_Å": 1.54, "bonded": "H to 1 Mo"}, "top": {"eV_against_the_top_on_the_structures_mesh": 0.0, "parting_Si5–H6_Å": 1.7, "bonded": "Si to 1 Mo; H to 1 Mo"}, "after": {"eV_against_the_top_on_the_structures_mesh": -0.38, "parting_Si5–H6_Å": 2.76, "bonded": "Si to 1 Mo; H to 3 Mo"}}, "at_the_top": {"bonds_to_the_slab_Å": {"Si5–Mo(s)": [3.0], "H6–Mo(s)": [1.84]}, "own_bonds_Å": {"C1–Si5": 1.89, "Si5–H6": 1.7, "Si5–C7": 1.9, "Si5–C11": 1.9}, "bader_charge_e": -0.22, "bader_charges_e": {"C1": -0.69, "Si5": 2.42, "C7": -0.68, "C11": -0.67}, "work_function_eV": {"the_layer_alone": 3.7, "with_it": 3.6}, "wavenumbers_cm-1": "172i 53 82 106 149 164 214 225 242 248 263 272 313 555 643 658 676 709 734 742 820 826 847 1213 1224 1237 1396 1403 1406 1411 1413 1423 1605 2926 2932 2935 3000 3006 3009 3017 3051 3065", "to_the_nearest_spectators_Å": ["H9–H(l) 2.04", "H4–H(l) 2.13", "H3–H(l) 2.16"], "structure_Å": "C1 0.00 0.00 3.71; H2 -0.10 -0.09 4.80; H3 1.06 -0.16 3.46; H4 -0.27 1.03 3.44; Si5 -1.17 -1.30 2.98; H6 -0.40 -1.95 1.61; C7 -2.87 -0.82 3.68; H8 -3.51 -1.70 3.82; H9 -3.42 -0.06 3.12; H10 -2.66 -0.41 4.69; C11 -0.79 -2.85 3.99; H12 -0.98 -2.61 5.05; H13 0.26 -3.18 3.91; H14 -1.43 -3.71 3.73; Mo(s) -1.10 -1.43 -0.02; H(l) -4.75 0.95 1.93; H(l) 1.06 1.55 1.85; H(l) 1.71 -1.56 1.95"}}, "notes": ["The clean face's top is no saddle.", "In RPBE the reactant lies above the free molecule at this structure, so barriers and rates from that state mean little there."], "doubts": ["The barrier to getting through the layer from the gas has no estimate here, and may be what limits this step.", "Some of these results are doubtful; see the notes after them."], "notes_on_the_results": {"doubts": ["In rev-vdW-DF2 2 of 5 starts of SiH(CH3)3* on the clean face didn't stay as they were. The lowest of those became Si(CH3)3* + H*, 1.54 eV below the given state, which may be short-lived.", "On PET-MAD 35 of 112 starts of SiH(CH3)3* on the clean face broke up, so it may split as it lands. Its state is only the lowest that stayed whole."]}, "run_times": ["a search for a fragment's layers with the learned potential PET-MAD (128 atoms): 2,259 s on 16 vCPUs (AMD EPYC).", "anneals by molecular dynamics, and relaxations with a learned potential, and not DFT (96 atoms): 105 s on one shared H100.", "relaxations with a learned potential, and not DFT (96 atoms): 1 s on one shared H100.", "rev-vdW-DF2 relaxation of a slab in our DFT code, 4 runs (96 atoms): 73 to 165 s each on 16 vCPUs (AMD EPYC).", "rev-vdW-DF2 single point on a slab in our DFT code, with a search for lower electronic states, 3 runs (96 to 110 atoms): 22 to 1,112 s each on 16 vCPUs (AMD EPYC, Intel Xeon).", "a search for a fragment's poses with the learned potential PET-MAD (78 atoms): 502 s on 16 vCPUs (Intel Xeon).", "a search for a step's saddles with the learned potential PET-MAD, 2 runs (78 to 110 atoms): 1,177 to 1,597 s each on 16 vCPUs (Intel Xeon).", "a search for a fragment's poses among spectators with the learned potential PET-MAD (110 atoms): 479 s on 16 vCPUs (Intel Xeon).", "rev-vdW-DF2 search for a saddle and its ends in our DFT code, with the learned potential PET-MAD choosing the steps (110 atoms): 1,846 s on 16 vCPUs (Intel Xeon).", "r²SCAN+rVV10 single point on a slab in our DFT code, with a search for lower electronic states, 2 runs (96 to 110 atoms): 133 to 255 s each on 16 vCPUs (AMD EPYC, Intel Xeon).", "optB88-vdW single point on a slab in our DFT code, with a search for lower electronic states, 2 runs (96 to 110 atoms): 44 to 60 s each on 16 vCPUs (AMD EPYC).", "RPBE single point on a slab in our DFT code, with a search for lower electronic states, 2 runs (96 to 110 atoms): 36 to 46 s each on 16 vCPUs (AMD EPYC).", "rev-vdW-DF2 force constants of an adsorbate by finite differences in our DFT code, 3 runs (110 atoms): 333 to 826 s each on 16 vCPUs (AMD EPYC, Intel Xeon)."]}